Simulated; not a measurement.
{"formula": "SnSb2F8", "space_group": "C2/m", "property": "effective masses", "method": {"name": "r²SCAN+rVV10 without spin–orbit coupling or phonons, as the bare bands' conductivity masses, averaged over each edge's carriers at 300 K", "program": "The DFT code and BoltzTraP2 26.3.1", "known_error": "We have no test on bands as narrow as its holes', whose masses depend strongly on the functional, and whose real carriers often hop as small polarons, while in our tests the electrons' masses of 12 semiconductors were 8% off HSE06's."}, "notes": ["A carrier's mass is the harmonic mean over directions.", "The distance to the next band is the least at one k-point, among the states within 0.1 eV of the edge.", "Spin–orbit coupling on its heavy atoms can change the masses markedly.", "Coordinates of k are in the reciprocal axes of the conventional cell.", "The remaining notes are on the crystal's structure and ground state.", "The gap of a halide in r²SCAN+rVV10 is typically 25 to 35% too narrow, by our tests."], "values": {"electron_mass_mₑ": 1.5, "electron_masses_by_direction_mₑ": {"at 20° from [101]": 0.87, "along b": 1.3, "at 24° from [10−1]": 8.1}, "electron_density_of_states_mass_mₑ": 1.9, "effective_density_of_conduction_states_at_300_K_per_cm3": 6.8e+19, "conduction_bottom_at": "zone-boundary point k = (0, 0, 0.5)", "distance_to_the_next_conduction_band_eV": 1.38, "hole_mass_mₑ": 3.1, "hole_masses_by_direction_mₑ": {"at 9° from [10−1]": 1.4, "along b": 6.1, "at 30° from the normal to the ab plane": 13}, "hole_density_of_states_mass_mₑ": 5.5, "effective_density_of_valence_states_at_300_K_per_cm3": 3.2e+20, "valence_top_at": "zone-boundary point k = (0, 0, 0.5)", "distance_to_the_next_valence_band_eV": 0.29}, "structure": {"cell": {"a": 10.718, "b": 7.467, "c": 4.637, "beta": 103.31}, "sites": [["Sn", "2a", 0, 0, 0], ["Sb", "4i", 0.3069, 0, 0.5377], ["F", "4i", 0.1239, 0, 0.657], ["F", "4i", 0.4077, 0, 0.222], ["F", "8j", 0.1968, 0.1746, 0.2509]], "relaxed_in": "r²SCAN+rVV10", "starting_structure": "a calculated one from the Alexandria database"}, "ground_state": {"method": "r²SCAN+rVV10", "program": "dft", "energy_above_hull_meV_per_atom": 120, "magnetic_order": "none"}, "run_times": {"this_property": ["r²SCAN+rVV10 single point with band energies, 5 runs (11 atoms, 60 k-points): from 7 s (bands at 262 k-points) to 11 s (bands at 279 k-points) on 16 vCPUs (AMD EPYC), summing to 45 s.", "BoltzTraP2, band interpolation and Boltzmann transport (11 atoms, 4 bands, 604 irreducible k-points): 13 s on 4 vCPUs (AMD EPYC).", "Together these used 13 vCPU-minutes."]}}